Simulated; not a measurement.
{"formula": "PuMn2", "space_group": "R-3m", "property": "Bader charges", "method": {"name": "r²SCAN, with Bader's analysis of the density", "program": "our DFT code", "known_error": "In our tests on over 100 crystals, our DFT code's and VASP's mean charges of an element differed by 0.01 e in the median, and by about 0.3 e at most, in perchlorates, where our DFT code's match a calculation with all the electrons."}, "notes": ["Sites are numbered by element in the order of the structure's list, and are given only where an element's atoms differ by 0.05 e or more.", "A Bader charge is not an oxidation state: in a salt it's usually smaller, and in an alloy it also counts how the atoms share the space.", "Our own script averages the atoms' charges, and gives any maximum of the density on a bond between two like atoms of a non-metal or metalloid to those atoms.", "Electrons between the atoms, as in an electride, count as an atom's unless the density has a maximum there.", "The values leave out spin–orbit coupling.", "The remaining notes are on the crystal's structure and ground state.", "A partly filled 5f shell has several states in r²SCAN, and a calculation can end in one that is up to 0.1 eV per atom above the lowest, with another gap and another ranking of the magnetic orders. In our tests, r²SCAN's volumes for metals with moments on plutonium ran from 6% too small to 10% too large. An order of the 5f electrons can distort a crystal far more here than it really does: in our tests it strained a cubic one by 3.5%.", "The ground state's moments on plutonium are the spins alone, without the orbital moments that spin–orbit coupling brings. The real moments on plutonium, and their order, may be quite different, and in many such metals they vanish.", "DFT can miss strong correlation in the 5f bands of plutonium, so the real states at the Fermi level may be quite different.", "r²SCAN can give a metal moments that are too large, or that the real one lacks, and can choose the wrong order.", "r²SCAN's large moments on Mn made several metals' volumes over 5% too large in our tests."], "caution": "The crystal's structure or ground state is in some doubt; see the notes after the results.", "structure": {"cell": {"a": 5.55, "c": 12.184}, "sites": [["Pu", "6c", 0, 0, 0.3776], ["Mn", "3a", 0, 0, 0], ["Mn", "9d", 0.5, 0, 0.5]], "relaxed_in": "r²SCAN", "starting_structure": "a measured one from the Crystallography Open Database"}, "values": {"mean_charges_e": {"Pu": 0.6, "Mn": -0.3}, "charges_of_unlike_sites_e": {"Mn1": -0.35, "Mn2": -0.29}, "mean_basin_volumes_Å3": {"Pu": 22.1, "Mn": 16.1}}, "ground_state": {"method": "r²SCAN", "program": "our DFT code", "energy_above_hull_meV_per_atom": 0, "magnetic_order": "ferrimagnetic", "kind_of_order_is_decided_in_this_method": false}, "notes_on_the_results": {"notes": ["The remaining notes are on the crystal's structure and ground state.", "Its volume ends 12% larger than in the measured structure from which it began, which is beyond the usual error.", "The crystal's relaxation began in space group Fd-3m with 6 atoms in the primitive cell, and didn't keep that symmetry.", "The magnetic order is undecided, since the lowest states are too close to rank with confidence.", "Its orders lie further apart than couplings of spins could put them, mostly by their fillings of the 5f orbitals, so the order is in doubt."]}, "run_times": {"this_property": ["Our DFT code, r²SCAN single point with Bader charges (6 atoms, 900 k-points, spin-polarised): 82 s on 4 vCPUs (AMD EPYC)."]}}